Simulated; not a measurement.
{"material": "amorphous In₀.₇La₀.₃O₁.₅ on 4H-SiC", "family": "amorphous insulators on GaN and silicon carbide", "design": {"channel": "4H-SiC", "host": "In", "guest": "La", "share": 0.3, "nitrogen": 0}, "what": "one periodic stack of amorphous In₀.₇La₀.₃O₁.₅ and 4H-SiC(0001), with two interfaces", "formula": "In28La12C120H24O72Si120", "method": "Quenched from the melt with the learned potential PET-MAD, and partly relaxed in r²SCAN with the channel's inner planes held. The barriers use this stack's line-up, HSE06 edges for the channel, and dielectric-dependent PBE0 edges for the vibrating glass. The channel is two mirrored halves, whose backs are capped with hydrogen and face each other across a gap.", "check_against_measurements": {"summary": "Barriers for holes were compared with 18 photoemission values from three groups, mostly of simple oxides on GaN. A change of insulator within one group's values was 0.63 eV off, against 1.03 eV for predicting no change, but among the metal oxides alone it was hardly better than predicting no change. Barriers for electrons failed the same check (1.6 eV off, no better than no change), and oxynitrides, the interface's own dipole and the other properties are unchecked.", "properties": {"barrier for holes": {"bar": "missed, with an error in a change of 0.63 eV, where 0.5 was allowed and predicting no change gives 1.03", "least_change_taken_as_resolved": "0.65 eV"}}, "failed": {"barrier for electrons": "an error in a change of 1.63 eV, against a bar of 0.50 and 1.60 for predicting no change"}}, "known_limit": "Against 12 measured cases on GaN and SiC, ten of this method's conduction edges were within about 0.8 eV, as often high as low. MgO's was about 3 eV too low, and that of an oxide of Al and Ti 1.5 eV too high. So a change in the barrier for electrons between insulators was no better than predicting none.", "caveats": ["By our own rule, a cell is partly crystallised if its cations' strongest Bragg peak is over half a perfect crystal's. Glassy ones have 0.15 to 0.4 of it, and some lie between.", "The hybrid's gaps of these glasses can miss those of real films by about 2 eV either way. Silica's is 9.9 eV against a measured 8.9 (Afanas'ev and Stesmans, 2000), and MgO's barriers on GaN are 2.3 eV for holes and 0.1 for electrons, against a measured 1.2 and 2.8 (Supardan and colleagues, 2019)."], "quench_ps": 13.8, "partly_crystallised": false, "strongest_bragg_peak_of_the_cations": 0.433, "barriers_ev": {"electrons": -1.994, "holes": 2.179}, "r2scan_gap_at_one_k_point_ev": 1.022, "largest_force_left_ev_angstrom": 0.082, "structure_from_learned_potential": {"lattice_angstrom": [[9.228, 5.328, 0.0], [-9.228, 5.328, 0.0], [0.0, 0.0, 45.346]], "sites_fractional": [["Si", 0.9959, 0.5004, 0.6035], ["Si", 0.17, 0.8326, 0.6046], ["Si", 0.0049, 0.9997, 0.6049], ["Si", 0.1629, 0.3363, 0.6039], ["Si", 0.3307, 0.664, 0.6056], ["Si", 0.3378, 0.165, 0.6045], ["Si", 0.497, 0.496, 0.6056], ["Si", 0.6684, 0.8308, 0.6045], ["Si", 0.5037, 0.9988, 0.6048], ["Si", 0.6668, 0.334, 0.6051], ["Si", 0.835, 0.6657, 0.6044], ["Si", 0.8344, 0.1658, 0.6045], ["C", 0.1672, 0.666, 0.5905], ["C", 0.3364, 0.9982, 0.5906], ["C", 0.1694, 0.1684, 0.5914], ["C", 0.3333, 0.5002, 0.5909], ["C", 0.5005, 0.8308, 0.5915], ["C", 0.5003, 0.3328, 0.5906], ["C", 0.6662, 0.6638, 0.5912], ["C", 0.8359, 0.9988, 0.5912], ["C", 0.6677, 0.1661, 0.591], ["C", 0.8309, 0.4998, 0.5898], ["C", 0.0028, 0.8328, 0.5909], ["C", 0.9967, 0.3329, 0.5898], ["Si", 0.167, 0.6666, 0.549], ["Si", 0.334, 0.9997, 0.549], ["Si", 0.1672, 0.1671, 0.5493], ["Si", 0.3335, 0.5002, 0.5492], ["Si", 0.4997, 0.8326, 0.5493], ["Si", 0.5, 0.3334, 0.5491], ["Si", 0.6663, 0.6658, 0.5493], ["Si", 0.8338, 0.9998, 0.5492], ["Si", 0.6668, 0.1667, 0.5492], ["Si", 0.8325, 0.4999, 0.5487], ["Si", 0.0005, 0.8331, 0.5491], ["Si", 0.9991, 0.3331, 0.5487], ["C", 0.1667, 0.5, 0.535], ["C", 0.3333, 0.8333, 0.535], ["C", 0.1667, 1.0, 0.535], ["C", 0.3333, 0.3333, 0.535], ["C", 0.5, 0.6667, 0.535], ["C", 0.5, 0.1667, 0.535], ["C", 0.6667, 0.5, 0.535], ["C", 0.8333, 0.8333, 0.535], ["C", 0.6667, 1.0, 0.535], ["C", 0.8333, 0.3333, 0.535], ["C", 0.0, 0.6667, 0.535], ["C", 0.0, 0.1667, 0.535], ["Si", 0.1667, 0.5, 0.4933], ["Si", 0.3333, 0.8333, 0.4933], ["Si", 0.1667, 1.0, 0.4933], ["Si", 0.3333, 0.3333, 0.4933], ["Si", 0.5, 0.6667, 0.4933], ["Si", 0.5, 0.1667, 0.4933], ["Si", 0.6667, 0.5, 0.4933], ["Si", 0.8333, 0.8333, 0.4933], ["Si", 0.6667, 1.0, 0.4933], ["Si", 0.8333, 0.3333, 0.4933], ["Si", 0.0, 0.6667, 0.4933], ["Si", 0.0, 0.1667, 0.4933], ["C", 0.1667, 0.6667, 0.4794], ["C", 0.3333, 0.0, 0.4794], ["C", 0.1667, 0.1667, 0.4794], ["C", 0.3333, 0.5, 0.4794], ["C", 0.5, 0.8333, 0.4794], ["C", 0.5, 0.3333, 0.4794], ["C", 0.6667, 0.6667, 0.4794], ["C", 0.8333, 0.0, 0.4794], ["C", 0.6667, 0.1667, 0.4794], ["C", 0.8333, 0.5, 0.4794], ["C", 0.0, 0.8333, 0.4794], ["C", 0.0, 0.3333, 0.4794], ["Si", 0.1667, 0.6667, 0.4377], ["Si", 0.3333, 0.0, 0.4377], ["Si", 0.1667, 0.1667, 0.4377], ["Si", 0.3333, 0.5, 0.4377], ["Si", 0.5, 0.8333, 0.4377], ["Si", 0.5, 0.3333, 0.4377], ["Si", 0.6667, 0.6667, 0.4377], ["Si", 0.8333, 0.0, 0.4377], ["Si", 0.6667, 0.1667, 0.4377], ["Si", 0.8333, 0.5, 0.4377], ["Si", 0.0, 0.8333, 0.4377], ["Si", 0.0, 0.3333, 0.4377], ["C", 1.0, 0.5, 0.424], ["C", 0.1667, 0.8333, 0.424], ["C", 0.0, 0.0, 0.424], ["C", 0.1667, 0.3333, 0.424], ["C", 0.3333, 0.6667, 0.424], ["C", 0.3333, 0.1667, 0.424], ["C", 0.5, 0.5, 0.424], ["C", 0.6667, 0.8333, 0.424], ["C", 0.5, 1.0, 0.424], ["C", 0.6667, 0.3333, 0.424], ["C", 0.8333, 0.6667, 0.424], ["C", 0.8333, 0.1667, 0.424], ["Si", 1.0, 0.5, 0.3822], ["Si", 0.1667, 0.8333, 0.3822], ["Si", 0.0, 0.0, 0.3822], ["Si", 0.1667, 0.3333, 0.3822], ["Si", 0.3333, 0.6667, 0.3822], ["Si", 0.3333, 0.1667, 0.3822], ["Si", 0.5, 0.5, 0.3822], ["Si", 0.6667, 0.8333, 0.3822], ["Si", 0.5, 1.0, 0.3822], ["Si", 0.6667, 0.3333, 0.3822], ["Si", 0.8333, 0.6667, 0.3822], ["Si", 0.8333, 0.1667, 0.3822], ["C", 0.1667, 0.6667, 0.3683], ["C", 0.3333, 0.0, 0.3683], ["C", 0.1667, 0.1667, 0.3683], ["C", 0.3333, 0.5, 0.3683], ["C", 0.5, 0.8333, 0.3683], ["C", 0.5, 0.3333, 0.3683], ["C", 0.6667, 0.6667, 0.3683], ["C", 0.8333, 0.0, 0.3683], ["C", 0.6667, 0.1667, 0.3683], ["C", 0.8333, 0.5, 0.3683], ["C", 0.0, 0.8333, 0.3683], ["C", 0.0, 0.3333, 0.3683], ["H", 0.1667, 0.6667, 0.3447], ["H", 0.3333, 0.0, 0.3447], ["H", 0.1667, 0.1667, 0.3447], ["H", 0.3333, 0.5, 0.3447], ["H", 0.5, 0.8333, 0.3447], ["H", 0.5, 0.3333, 0.3447], ["H", 0.6667, 0.6667, 0.3447], ["H", 0.8333, 0.0, 0.3447], ["H", 0.6667, 0.1667, 0.3447], ["H", 0.8333, 0.5, 0.3447], ["H", 0.0, 0.8333, 0.3447], ["H", 0.0, 0.3333, 0.3447], ["Si", 0.0023, 0.5012, 0.0006], ["Si", 0.1637, 0.8306, 0.001], ["Si", 0.0031, 0.0019, 0.999], ["Si", 0.1665, 0.3358, 0.9996], ["Si", 0.3369, 0.6711, 0.9992], ["Si", 0.3338, 0.1616, 0.0012], ["Si", 0.4958, 0.4941, 0.9995], ["Si", 0.6706, 0.8369, 0.999], ["Si", 0.5059, 0.0034, 0.0006], ["Si", 0.6704, 0.3388, 0.9995], ["Si", 0.8341, 0.6687, 0.0004], ["Si", 0.8331, 0.1722, 0.9991], ["C", 0.1685, 0.6673, 0.0141], ["C", 0.3341, 0.9957, 0.0143], ["C", 0.1682, 0.1686, 0.0133], ["C", 0.3333, 0.5017, 0.0135], ["C", 0.5039, 0.8359, 0.0135], ["C", 0.5007, 0.3314, 0.0138], ["C", 0.6647, 0.6656, 0.0129], ["C", 0.8366, 0.0043, 0.0128], ["C", 0.6683, 0.1712, 0.014], ["C", 0.8358, 0.503, 0.0139], ["C", 0.9999, 0.8353, 0.0141], ["C", 0.0006, 0.3343, 0.0139], ["Si", 0.1671, 0.6667, 0.0556], ["Si", 0.3336, 0.999, 0.0558], ["Si", 0.1666, 0.1671, 0.0553], ["Si", 0.3333, 0.5003, 0.0552], ["Si", 0.5007, 0.8335, 0.0553], ["Si", 0.5003, 0.3331, 0.0554], ["Si", 0.666, 0.6665, 0.055], ["Si", 0.834, 0.0009, 0.0549], ["Si", 0.667, 0.1677, 0.0555], ["Si", 0.8336, 0.5004, 0.0555], ["Si", 0.9998, 0.8338, 0.0556], ["Si", 0.0, 0.3332, 0.0554], ["C", 0.1667, 0.5, 0.0693], ["C", 0.3333, 0.8333, 0.0693], ["C", 0.1667, 1.0, 0.0693], ["C", 0.3333, 0.3333, 0.0693], ["C", 0.5, 0.6667, 0.0693], ["C", 0.5, 0.1667, 0.0693], ["C", 0.6667, 0.5, 0.0693], ["C", 0.8333, 0.8333, 0.0693], ["C", 0.6667, 1.0, 0.0693], ["C", 0.8333, 0.3333, 0.0693], ["C", 0.0, 0.6667, 0.0693], ["C", 0.0, 0.1667, 0.0693], ["Si", 0.1667, 0.5, 0.1111], ["Si", 0.3333, 0.8333, 0.1111], ["Si", 0.1667, 1.0, 0.1111], ["Si", 0.3333, 0.3333, 0.1111], ["Si", 0.5, 0.6667, 0.1111], ["Si", 0.5, 0.1667, 0.1111], ["Si", 0.6667, 0.5, 0.1111], ["Si", 0.8333, 0.8333, 0.1111], ["Si", 0.6667, 1.0, 0.1111], ["Si", 0.8333, 0.3333, 0.1111], ["Si", 0.0, 0.6667, 0.1111], ["Si", 0.0, 0.1667, 0.1111], ["C", 0.1667, 0.6667, 0.125], ["C", 0.3333, 0.0, 0.125], ["C", 0.1667, 0.1667, 0.125], ["C", 0.3333, 0.5, 0.125], ["C", 0.5, 0.8333, 0.125], ["C", 0.5, 0.3333, 0.125], ["C", 0.6667, 0.6667, 0.125], ["C", 0.8333, 0.0, 0.125], ["C", 0.6667, 0.1667, 0.125], ["C", 0.8333, 0.5, 0.125], ["C", 0.0, 0.8333, 0.125], ["C", 0.0, 0.3333, 0.125], ["Si", 0.1667, 0.6667, 0.1666], ["Si", 0.3333, 0.0, 0.1666], ["Si", 0.1667, 0.1667, 0.1666], ["Si", 0.3333, 0.5, 0.1666], ["Si", 0.5, 0.8333, 0.1666], ["Si", 0.5, 0.3333, 0.1666], ["Si", 0.6667, 0.6667, 0.1666], ["Si", 0.8333, 0.0, 0.1666], ["Si", 0.6667, 0.1667, 0.1666], ["Si", 0.8333, 0.5, 0.1666], ["Si", 0.0, 0.8333, 0.1666], ["Si", 0.0, 0.3333, 0.1666], ["C", 1.0, 0.5, 0.1803], ["C", 0.1667, 0.8333, 0.1803], ["C", 0.0, 0.0, 0.1803], ["C", 0.1667, 0.3333, 0.1803], ["C", 0.3333, 0.6667, 0.1803], ["C", 0.3333, 0.1667, 0.1803], ["C", 0.5, 0.5, 0.1803], ["C", 0.6667, 0.8333, 0.1803], ["C", 0.5, 1.0, 0.1803], ["C", 0.6667, 0.3333, 0.1803], ["C", 0.8333, 0.6667, 0.1803], ["C", 0.8333, 0.1667, 0.1803], ["Si", 1.0, 0.5, 0.2221], ["Si", 0.1667, 0.8333, 0.2221], ["Si", 0.0, 0.0, 0.2221], ["Si", 0.1667, 0.3333, 0.2221], ["Si", 0.3333, 0.6667, 0.2221], ["Si", 0.3333, 0.1667, 0.2221], ["Si", 0.5, 0.5, 0.2221], ["Si", 0.6667, 0.8333, 0.2221], ["Si", 0.5, 1.0, 0.2221], ["Si", 0.6667, 0.3333, 0.2221], ["Si", 0.8333, 0.6667, 0.2221], ["Si", 0.8333, 0.1667, 0.2221], ["C", 0.1667, 0.6667, 0.236], ["C", 0.3333, 0.0, 0.236], ["C", 0.1667, 0.1667, 0.236], ["C", 0.3333, 0.5, 0.236], ["C", 0.5, 0.8333, 0.236], ["C", 0.5, 0.3333, 0.236], ["C", 0.6667, 0.6667, 0.236], ["C", 0.8333, 0.0, 0.236], ["C", 0.6667, 0.1667, 0.236], ["C", 0.8333, 0.5, 0.236], ["C", 0.0, 0.8333, 0.236], ["C", 0.0, 0.3333, 0.236], ["H", 0.1667, 0.6667, 0.2596], ["H", 0.3333, 0.0, 0.2596], ["H", 0.1667, 0.1667, 0.2596], ["H", 0.3333, 0.5, 0.2596], ["H", 0.5, 0.8333, 0.2596], ["H", 0.5, 0.3333, 0.2596], ["H", 0.6667, 0.6667, 0.2596], ["H", 0.8333, 0.0, 0.2596], ["H", 0.6667, 0.1667, 0.2596], ["H", 0.8333, 0.5, 0.2596], ["H", 0.0, 0.8333, 0.2596], ["H", 0.0, 0.3333, 0.2596], ["O", 0.047, 0.6512, 0.7], ["O", 0.071, 0.5768, 0.9078], ["In", 0.2675, 0.2385, 0.7972], ["In", 0.8725, 0.498, 0.7265], ["O", 0.4157, 0.7682, 0.7548], ["In", 0.2096, 0.7267, 0.7341], ["O", 0.1629, 0.3388, 0.9632], ["La", 0.6267, 0.9778, 0.8581], ["O", 0.6847, 0.9952, 0.6937], ["O", 0.7753, 0.3831, 0.9007], ["O", 0.1836, 0.9877, 0.6945], ["In", 0.0164, 0.7982, 0.6716], ["O", 0.7111, 0.1047, 0.9006], ["O", 0.9824, 0.5082, 0.6387], ["O", 0.2018, 0.4311, 0.6985], ["O", 0.0084, 0.5026, 0.9644], ["O", 0.0138, 0.9988, 0.6413], ["O", 0.6649, 0.3354, 0.6407], ["O", 0.5193, 0.0148, 0.9641], ["In", 0.4611, 0.1211, 0.8081], ["O", 0.8709, 0.8173, 0.8014], ["O", 0.8385, 0.6739, 0.9642], ["O", 0.5375, 0.7295, 0.828], ["O", 0.6195, 0.612, 0.7516], ["O", 0.5707, 0.0154, 0.7974], ["In", 0.8892, 0.0256, 0.7937], ["O", 0.8946, 0.553, 0.7748], ["In", 0.5339, 0.3051, 0.7291], ["In", 0.6532, 0.2013, 0.9323], ["La", 0.1126, 0.4622, 0.804], ["O", 0.3599, 0.5156, 0.9108], ["O", 0.199, 0.8892, 0.904], ["O", 0.1795, 0.8392, 0.6411], ["In", 0.6812, 0.3836, 0.8578], ["O", 0.8921, 0.3479, 0.6965], ["O", 0.3331, 0.2864, 0.7222], ["O", 0.8615, 0.3773, 0.8384], ["In", 0.7125, 0.2192, 0.6697], ["In", 0.7222, 0.7976, 0.7269], ["O", 0.6812, 0.8449, 0.9631], ["O", 0.3925, 0.1614, 0.7659], ["La", 0.5696, 0.01, 0.7373], ["In", 0.189, 0.5189, 0.9367], ["O", 0.1263, 0.5082, 0.7505], ["In", 0.3419, 0.0676, 0.8723], ["In", 0.8741, 0.5338, 0.935], ["O", 0.3432, 0.155, 0.6403], ["O", 0.4882, 0.4885, 0.6417], ["In", 0.0785, 0.1554, 0.8645], ["La", 0.9793, 0.251, 0.7319], ["In", 0.7823, 0.336, 0.7918], ["La", 0.3704, 0.5268, 0.7363], ["La", 0.376, 0.4995, 0.8598], ["La", 0.853, 0.0456, 0.9269], ["In", 0.3551, 0.0014, 0.6697], ["In", 0.3379, 0.9619, 0.9405], ["In", 0.4237, 0.7917, 0.8008], ["O", 0.8228, 0.1824, 0.9634], ["In", 0.0393, 0.7622, 0.7973], ["O", 0.9103, 0.2395, 0.7859], ["In", 0.0185, 0.8572, 0.9314], ["O", 0.373, 0.8848, 0.8594], ["O", 0.1529, 0.8254, 0.9643], ["O", 0.8388, 0.801, 0.6909], ["O", 0.0439, 0.2718, 0.8995], ["O", 0.2071, 0.7125, 0.8046], ["O", 0.3017, 0.2454, 0.8781], ["O", 0.5114, 0.9949, 0.6418], ["O", 0.3413, 0.6816, 0.9633], ["O", 0.3277, 0.1391, 0.9657], ["O", 0.1729, 0.5342, 0.856], ["In", 0.9655, 0.3899, 0.8787], ["O", 0.01, 0.0029, 0.9625], ["O", 0.4817, 0.4726, 0.9638], ["O", 0.2618, 0.0743, 0.8255], ["O", 0.3222, 0.6627, 0.6422], ["O", 0.0906, 0.1273, 0.7685], ["O", 0.7095, 0.2829, 0.7475], ["O", 0.5494, 0.1644, 0.8528], ["O", 0.6803, 0.8321, 0.8931], ["O", 0.5424, 0.673, 0.6971], ["O", 0.3688, 0.8456, 0.7001], ["O", 0.1418, 0.855, 0.7565], ["La", 0.3005, 0.2761, 0.9299], ["O", 0.0077, 0.7278, 0.8442], ["In", 0.1923, 0.0553, 0.7379], ["In", 0.4976, 0.8054, 0.6693], ["O", 0.6709, 0.8282, 0.6412], ["O", 0.1681, 0.3003, 0.8303], ["O", 0.7695, 0.9714, 0.7535], ["O", 0.6251, 0.5411, 0.8578], ["O", 0.6903, 0.4806, 0.7047], ["In", 0.8519, 0.9972, 0.6678], ["In", 0.1117, 0.4995, 0.6686], ["In", 0.1674, 0.7221, 0.8689], ["O", 0.6081, 0.3536, 0.8082], ["O", 0.8321, 0.1579, 0.641], ["O", 0.8771, 0.0313, 0.8407], ["O", 0.6859, 0.3588, 0.9631], ["O", 0.8489, 0.6863, 0.9086], ["O", 0.3662, 0.4622, 0.7901], ["In", 0.6607, 0.5942, 0.6699], ["O", 0.5265, 0.1513, 0.6982], ["La", 0.8402, 0.7926, 0.8614], ["O", 0.84, 0.6716, 0.6408], ["La", 0.2297, 0.2422, 0.6727], ["La", 0.6385, 0.5915, 0.7991], ["La", 0.6137, 0.6605, 0.9298], ["O", 0.1496, 0.3478, 0.6393], ["O", 0.012, 0.1146, 0.6997], ["O", 0.006, 0.9885, 0.8961], ["O", 0.4499, 0.15, 0.9145]]}, "structure_after_r2scan": {"lattice_angstrom": [[9.228, 5.328, 0.0], [-9.228, 5.328, 0.0], [0.0, 0.0, 45.346]], "sites_fractional": [["Si", 0.9932, 0.4966, 0.6036], ["Si", 0.1688, 0.8321, 0.6046], ["Si", 0.0039, 0.999, 0.6047], ["Si", 0.1622, 0.3345, 0.604], ["Si", 0.329, 0.6623, 0.6054], ["Si", 0.3362, 0.1644, 0.6042], ["Si", 0.4962, 0.4956, 0.6055], ["Si", 0.6673, 0.8296, 0.6044], ["Si", 0.502, 0.9965, 0.6046], ["Si", 0.6638, 0.3351, 0.6039], ["Si", 0.8346, 0.6651, 0.6043], ["Si", 0.8323, 0.165, 0.6046], ["C", 0.1645, 0.6638, 0.591], ["C", 0.3354, 0.9975, 0.5906], ["C", 0.1681, 0.1674, 0.5913], ["C", 0.3318, 0.4989, 0.5909], ["C", 0.4992, 0.829, 0.5913], ["C", 0.4977, 0.3322, 0.5901], ["C", 0.6656, 0.6631, 0.5912], ["C", 0.8346, 0.9984, 0.5914], ["C", 0.6661, 0.1661, 0.5912], ["C", 0.8306, 0.4992, 0.5896], ["C", 0.0019, 0.8324, 0.5909], ["C", 0.9959, 0.331, 0.5899], ["Si", 0.1663, 0.6661, 0.5491], ["Si", 0.3339, 0.9995, 0.549], ["Si", 0.1671, 0.167, 0.5492], ["Si", 0.3333, 0.4999, 0.5492], ["Si", 0.4995, 0.8321, 0.5492], ["Si", 0.4994, 0.3334, 0.5488], ["Si", 0.6662, 0.6655, 0.5492], ["Si", 0.8338, 0.9999, 0.5492], ["Si", 0.6666, 0.1667, 0.5492], ["Si", 0.8327, 0.4999, 0.5486], ["Si", 0.0004, 0.833, 0.549], ["Si", 0.9989, 0.3327, 0.5487], ["C", 0.1667, 0.5, 0.535], ["C", 0.3333, 0.8333, 0.535], ["C", 0.1667, 1.0, 0.535], ["C", 0.3333, 0.3333, 0.535], ["C", 0.5, 0.6667, 0.535], ["C", 0.5, 0.1667, 0.535], ["C", 0.6667, 0.5, 0.535], ["C", 0.8333, 0.8333, 0.535], ["C", 0.6667, 1.0, 0.535], ["C", 0.8333, 0.3333, 0.535], ["C", 0.0, 0.6667, 0.535], ["C", 0.0, 0.1667, 0.535], ["Si", 0.1667, 0.5, 0.4933], ["Si", 0.3333, 0.8333, 0.4933], ["Si", 0.1667, 1.0, 0.4933], ["Si", 0.3333, 0.3333, 0.4933], ["Si", 0.5, 0.6667, 0.4933], ["Si", 0.5, 0.1667, 0.4933], ["Si", 0.6667, 0.5, 0.4933], ["Si", 0.8333, 0.8333, 0.4933], ["Si", 0.6667, 1.0, 0.4933], ["Si", 0.8333, 0.3333, 0.4933], ["Si", 0.0, 0.6667, 0.4933], ["Si", 0.0, 0.1667, 0.4933], ["C", 0.1667, 0.6667, 0.4794], ["C", 0.3333, 0.0, 0.4794], ["C", 0.1667, 0.1667, 0.4794], ["C", 0.3333, 0.5, 0.4794], ["C", 0.5, 0.8333, 0.4794], ["C", 0.5, 0.3333, 0.4794], ["C", 0.6667, 0.6667, 0.4794], ["C", 0.8333, 0.0, 0.4794], ["C", 0.6667, 0.1667, 0.4794], ["C", 0.8333, 0.5, 0.4794], ["C", 0.0, 0.8333, 0.4794], ["C", 0.0, 0.3333, 0.4794], ["Si", 0.1667, 0.6667, 0.4377], ["Si", 0.3333, 0.0, 0.4377], ["Si", 0.1667, 0.1667, 0.4377], ["Si", 0.3333, 0.5, 0.4377], ["Si", 0.5, 0.8333, 0.4377], ["Si", 0.5, 0.3333, 0.4377], ["Si", 0.6667, 0.6667, 0.4377], ["Si", 0.8333, 0.0, 0.4377], ["Si", 0.6667, 0.1667, 0.4377], ["Si", 0.8333, 0.5, 0.4377], ["Si", 0.0, 0.8333, 0.4377], ["Si", 0.0, 0.3333, 0.4377], ["C", 1.0, 0.5, 0.424], ["C", 0.1667, 0.8333, 0.424], ["C", 0.0, 0.0, 0.424], ["C", 0.1667, 0.3333, 0.424], ["C", 0.3333, 0.6667, 0.424], ["C", 0.3333, 0.1667, 0.424], ["C", 0.5, 0.5, 0.424], ["C", 0.6667, 0.8333, 0.424], ["C", 0.5, 1.0, 0.424], ["C", 0.6667, 0.3333, 0.424], ["C", 0.8333, 0.6667, 0.424], ["C", 0.8333, 0.1667, 0.424], ["Si", 1.0, 0.5, 0.3822], ["Si", 0.1667, 0.8333, 0.3822], ["Si", 0.0, 0.0, 0.3822], ["Si", 0.1667, 0.3333, 0.3822], ["Si", 0.3333, 0.6667, 0.3822], ["Si", 0.3333, 0.1667, 0.3822], ["Si", 0.5, 0.5, 0.3822], ["Si", 0.6667, 0.8333, 0.3822], ["Si", 0.5, 1.0, 0.3822], ["Si", 0.6667, 0.3333, 0.3822], ["Si", 0.8333, 0.6667, 0.3822], ["Si", 0.8333, 0.1667, 0.3822], ["C", 0.1667, 0.6667, 0.3683], ["C", 0.3333, 0.0, 0.3683], ["C", 0.1667, 0.1667, 0.3683], ["C", 0.3333, 0.5, 0.3683], ["C", 0.5, 0.8333, 0.3683], ["C", 0.5, 0.3333, 0.3683], ["C", 0.6667, 0.6667, 0.3683], ["C", 0.8333, 0.0, 0.3683], ["C", 0.6667, 0.1667, 0.3683], ["C", 0.8333, 0.5, 0.3683], ["C", 0.0, 0.8333, 0.3683], ["C", 0.0, 0.3333, 0.3683], ["H", 0.1667, 0.6667, 0.3447], ["H", 0.3333, 0.0, 0.3447], ["H", 0.1667, 0.1667, 0.3447], ["H", 0.3333, 0.5, 0.3447], ["H", 0.5, 0.8333, 0.3447], ["H", 0.5, 0.3333, 0.3447], ["H", 0.6667, 0.6667, 0.3447], ["H", 0.8333, 0.0, 0.3447], ["H", 0.6667, 0.1667, 0.3447], ["H", 0.8333, 0.5, 0.3447], ["H", 0.0, 0.8333, 0.3447], ["H", 0.0, 0.3333, 0.3447], ["Si", 0.0009, 0.5011, 0.0005], ["Si", 0.1625, 0.8306, 0.001], ["Si", 0.002, 0.0029, 0.9993], ["Si", 0.1659, 0.3355, 0.9998], ["Si", 0.3354, 0.6699, 0.9988], ["Si", 0.3328, 0.1627, 0.0009], ["Si", 0.4952, 0.4945, 0.9994], ["Si", 0.6698, 0.8379, 0.9993], ["Si", 0.505, 0.0033, 0.0002], ["Si", 0.6692, 0.3388, 0.9997], ["Si", 0.8334, 0.6696, 0.0008], ["Si", 0.8319, 0.1725, 0.9992], ["C", 0.1677, 0.6672, 0.0138], ["C", 0.3335, 0.9966, 0.0138], ["C", 0.1677, 0.1687, 0.0134], ["C", 0.3329, 0.5017, 0.0134], ["C", 0.5023, 0.8356, 0.0131], ["C", 0.4998, 0.3318, 0.0137], ["C", 0.664, 0.6663, 0.0128], ["C", 0.8357, 0.0048, 0.0129], ["C", 0.667, 0.1709, 0.0138], ["C", 0.8349, 0.5032, 0.0139], ["C", 0.9994, 0.836, 0.0141], ["C", 0.9998, 0.3344, 0.0138], ["Si", 0.167, 0.6666, 0.0555], ["Si", 0.3335, 0.999, 0.0556], ["Si", 0.1665, 0.1671, 0.0553], ["Si", 0.3332, 0.5004, 0.0551], ["Si", 0.5002, 0.8334, 0.0551], ["Si", 0.5001, 0.333, 0.0554], ["Si", 0.6657, 0.6664, 0.055], ["Si", 0.8339, 0.0011, 0.055], ["Si", 0.6666, 0.1675, 0.0555], ["Si", 0.8335, 0.5004, 0.0555], ["Si", 0.9998, 0.8339, 0.0557], ["Si", 0.9999, 0.3332, 0.0554], ["C", 0.1667, 0.5, 0.0693], ["C", 0.3333, 0.8333, 0.0693], ["C", 0.1667, 1.0, 0.0693], ["C", 0.3333, 0.3333, 0.0693], ["C", 0.5, 0.6667, 0.0693], ["C", 0.5, 0.1667, 0.0693], ["C", 0.6667, 0.5, 0.0693], ["C", 0.8333, 0.8333, 0.0693], ["C", 0.6667, 1.0, 0.0693], ["C", 0.8333, 0.3333, 0.0693], ["C", 0.0, 0.6667, 0.0693], ["C", 0.0, 0.1667, 0.0693], ["Si", 0.1667, 0.5, 0.1111], ["Si", 0.3333, 0.8333, 0.1111], ["Si", 0.1667, 1.0, 0.1111], ["Si", 0.3333, 0.3333, 0.1111], ["Si", 0.5, 0.6667, 0.1111], ["Si", 0.5, 0.1667, 0.1111], ["Si", 0.6667, 0.5, 0.1111], ["Si", 0.8333, 0.8333, 0.1111], ["Si", 0.6667, 1.0, 0.1111], ["Si", 0.8333, 0.3333, 0.1111], ["Si", 0.0, 0.6667, 0.1111], ["Si", 0.0, 0.1667, 0.1111], ["C", 0.1667, 0.6667, 0.125], ["C", 0.3333, 0.0, 0.125], ["C", 0.1667, 0.1667, 0.125], ["C", 0.3333, 0.5, 0.125], ["C", 0.5, 0.8333, 0.125], ["C", 0.5, 0.3333, 0.125], ["C", 0.6667, 0.6667, 0.125], ["C", 0.8333, 0.0, 0.125], ["C", 0.6667, 0.1667, 0.125], ["C", 0.8333, 0.5, 0.125], ["C", 0.0, 0.8333, 0.125], ["C", 0.0, 0.3333, 0.125], ["Si", 0.1667, 0.6667, 0.1666], ["Si", 0.3333, 0.0, 0.1666], ["Si", 0.1667, 0.1667, 0.1666], ["Si", 0.3333, 0.5, 0.1666], ["Si", 0.5, 0.8333, 0.1666], ["Si", 0.5, 0.3333, 0.1666], ["Si", 0.6667, 0.6667, 0.1666], ["Si", 0.8333, 0.0, 0.1666], ["Si", 0.6667, 0.1667, 0.1666], ["Si", 0.8333, 0.5, 0.1666], ["Si", 0.0, 0.8333, 0.1666], ["Si", 0.0, 0.3333, 0.1666], ["C", 1.0, 0.5, 0.1803], ["C", 0.1667, 0.8333, 0.1803], ["C", 0.0, 0.0, 0.1803], ["C", 0.1667, 0.3333, 0.1803], ["C", 0.3333, 0.6667, 0.1803], ["C", 0.3333, 0.1667, 0.1803], ["C", 0.5, 0.5, 0.1803], ["C", 0.6667, 0.8333, 0.1803], ["C", 0.5, 1.0, 0.1803], ["C", 0.6667, 0.3333, 0.1803], ["C", 0.8333, 0.6667, 0.1803], ["C", 0.8333, 0.1667, 0.1803], ["Si", 1.0, 0.5, 0.2221], ["Si", 0.1667, 0.8333, 0.2221], ["Si", 0.0, 0.0, 0.2221], ["Si", 0.1667, 0.3333, 0.2221], ["Si", 0.3333, 0.6667, 0.2221], ["Si", 0.3333, 0.1667, 0.2221], ["Si", 0.5, 0.5, 0.2221], ["Si", 0.6667, 0.8333, 0.2221], ["Si", 0.5, 1.0, 0.2221], ["Si", 0.6667, 0.3333, 0.2221], ["Si", 0.8333, 0.6667, 0.2221], ["Si", 0.8333, 0.1667, 0.2221], ["C", 0.1667, 0.6667, 0.236], ["C", 0.3333, 0.0, 0.236], ["C", 0.1667, 0.1667, 0.236], ["C", 0.3333, 0.5, 0.236], ["C", 0.5, 0.8333, 0.236], ["C", 0.5, 0.3333, 0.236], ["C", 0.6667, 0.6667, 0.236], ["C", 0.8333, 0.0, 0.236], ["C", 0.6667, 0.1667, 0.236], ["C", 0.8333, 0.5, 0.236], ["C", 0.0, 0.8333, 0.236], ["C", 0.0, 0.3333, 0.236], ["H", 0.1667, 0.6667, 0.2596], ["H", 0.3333, 0.0, 0.2596], ["H", 0.1667, 0.1667, 0.2596], ["H", 0.3333, 0.5, 0.2596], ["H", 0.5, 0.8333, 0.2596], ["H", 0.5, 0.3333, 0.2596], ["H", 0.6667, 0.6667, 0.2596], ["H", 0.8333, 0.0, 0.2596], ["H", 0.6667, 0.1667, 0.2596], ["H", 0.8333, 0.5, 0.2596], ["H", 0.0, 0.8333, 0.2596], ["H", 0.0, 0.3333, 0.2596], ["O", 0.0514, 0.6563, 0.6986], ["O", 0.0571, 0.5738, 0.9083], ["In", 0.2558, 0.2501, 0.8002], ["In", 0.8893, 0.5051, 0.7284], ["O", 0.408, 0.7684, 0.7544], ["In", 0.2098, 0.7383, 0.7331], ["O", 0.1626, 0.337, 0.9632], ["La", 0.6231, 0.9854, 0.858], ["O", 0.684, 0.9653, 0.6968], ["O", 0.7586, 0.3924, 0.9012], ["O", 0.1927, 0.995, 0.6944], ["In", 0.0193, 0.8065, 0.6711], ["O", 0.7474, 0.1451, 0.897], ["O", 0.9718, 0.4892, 0.6392], ["O", 0.2053, 0.4339, 0.6995], ["O", 0.0031, 0.5007, 0.9642], ["O", 0.0138, 0.9985, 0.6413], ["O", 0.656, 0.3455, 0.6395], ["O", 0.5182, 0.0147, 0.9633], ["In", 0.4479, 0.1135, 0.8043], ["O", 0.8653, 0.8223, 0.8033], ["O", 0.8375, 0.6776, 0.9645], ["O", 0.5336, 0.7337, 0.8289], ["O", 0.621, 0.6346, 0.752], ["O", 0.5738, 0.0173, 0.7994], ["In", 0.8865, 0.0303, 0.7944], ["O", 0.8844, 0.5539, 0.7791], ["In", 0.5436, 0.3003, 0.7272], ["In", 0.6541, 0.2027, 0.932], ["La", 0.0969, 0.4756, 0.8051], ["O", 0.3601, 0.5211, 0.9102], ["O", 0.191, 0.8924, 0.9046], ["O", 0.1802, 0.8393, 0.6411], ["In", 0.6661, 0.3814, 0.8584], ["O", 0.9057, 0.355, 0.6967], ["O", 0.3441, 0.2906, 0.7247], ["O", 0.8485, 0.3801, 0.8391], ["In", 0.738, 0.2617, 0.6674], ["In", 0.722, 0.8117, 0.7248], ["O", 0.6813, 0.849, 0.9631], ["O", 0.4093, 0.1105, 0.7571], ["La", 0.5682, 0.0126, 0.7365], ["In", 0.1783, 0.5128, 0.9365], ["O", 0.102, 0.5155, 0.7495], ["In", 0.3362, 0.0668, 0.8718], ["In", 0.8653, 0.5357, 0.936], ["O", 0.341, 0.157, 0.6403], ["O", 0.4877, 0.4896, 0.6416], ["In", 0.0732, 0.165, 0.8664], ["La", 0.9762, 0.248, 0.7326], ["In", 0.7688, 0.3289, 0.7922], ["La", 0.373, 0.5308, 0.7362], ["La", 0.3698, 0.5115, 0.8593], ["La", 0.8505, 0.047, 0.9277], ["In", 0.3619, 0.006, 0.6686], ["In", 0.3342, 0.9657, 0.9409], ["In", 0.4248, 0.7933, 0.8], ["O", 0.821, 0.1832, 0.9633], ["In", 0.0356, 0.7708, 0.7979], ["O", 0.9121, 0.2466, 0.7878], ["In", 0.0122, 0.857, 0.9325], ["O", 0.3684, 0.8852, 0.8617], ["O", 0.1508, 0.8257, 0.9643], ["O", 0.8397, 0.8006, 0.6904], ["O", 0.0543, 0.2887, 0.9019], ["O", 0.2102, 0.7275, 0.8043], ["O", 0.2978, 0.2437, 0.8772], ["O", 0.5088, 0.9875, 0.6412], ["O", 0.3387, 0.6759, 0.9626], ["O", 0.3265, 0.1426, 0.965], ["O", 0.1596, 0.5374, 0.8565], ["In", 0.944, 0.3798, 0.8806], ["O", 0.0076, 0.0061, 0.9625], ["O", 0.4821, 0.4741, 0.9634], ["O", 0.2531, 0.0748, 0.8219], ["O", 0.3192, 0.6599, 0.6422], ["O", 0.0961, 0.1325, 0.769], ["O", 0.7252, 0.2867, 0.7466], ["O", 0.5374, 0.1659, 0.85], ["O", 0.6728, 0.8454, 0.8936], ["O", 0.536, 0.6604, 0.6961], ["O", 0.3711, 0.8493, 0.6995], ["O", 0.1161, 0.846, 0.7551], ["La", 0.3005, 0.2816, 0.9298], ["O", 0.0095, 0.7431, 0.845], ["In", 0.1978, 0.057, 0.7383], ["In", 0.4976, 0.801, 0.6689], ["O", 0.6719, 0.8283, 0.641], ["O", 0.1594, 0.3121, 0.8321], ["O", 0.7747, 0.9835, 0.7541], ["O", 0.6194, 0.5441, 0.8556], ["O", 0.7035, 0.4819, 0.705], ["In", 0.8528, 1.0, 0.6671], ["In", 0.1181, 0.5059, 0.6686], ["In", 0.1585, 0.7235, 0.8709], ["O", 0.5849, 0.3436, 0.8028], ["O", 0.8261, 0.1572, 0.6414], ["O", 0.8751, 0.0376, 0.8417], ["O", 0.6834, 0.3578, 0.9631], ["O", 0.8385, 0.692, 0.9092], ["O", 0.3629, 0.4687, 0.7906], ["In", 0.6637, 0.5922, 0.6697], ["O", 0.5469, 0.1583, 0.6949], ["La", 0.8346, 0.7972, 0.8621], ["O", 0.8422, 0.6707, 0.6406], ["La", 0.2353, 0.2473, 0.6734], ["La", 0.6406, 0.5935, 0.798], ["La", 0.6028, 0.6656, 0.9305], ["O", 0.1489, 0.3433, 0.6397], ["O", 0.0134, 0.1162, 0.6998], ["O", 0.0021, 0.9947, 0.897], ["O", 0.4529, 0.1458, 0.9132]]}, "definitions": "The barrier for holes is the channel's valence edge less the insulator's, and that for electrons is the insulator's conduction edge less the channel's. By our own rule, the glass's valence edge passes over one filled level for every 20 anions, which in oxides usually puts it 0.2 to 0.7 eV under the highest, and with nitrogen can put it further. Its conduction edge passes over up to as many empty levels that are spread over fewer than ten atoms.", "run_times": ["r²SCAN and HSE06 on the channel's crystal (8 atoms): 8 s on 16 vCPUs (Intel Xeon).", "melt, quench and vibrations of the glass with PET-MAD, 6 runs (110 atoms): 1,729 to 2,575 s each on 4 vCPUs (AMD EPYC).", "r²SCAN relaxation of the glass in the DFT code, 6 runs (110 atoms): 214 to 796 s each on 16 vCPUs (AMD EPYC, Intel Xeon).", "levels of the glass in the DFT code, once with HSE06 and twice with dielectric-dependent PBE0, 6 runs (110 atoms): 312 to 891 s each on 16 vCPUs (AMD EPYC, Intel Xeon).", "melt and quench of the insulator on the channel with PET-MAD, 10 runs (280 atoms): 978 to 2,287 s each on 16 vCPUs (AMD EPYC).", "r²SCAN relaxation of the stack in the DFT code, 10 runs (376 atoms): 266 to 1,070 s each on 16 vCPUs (AMD EPYC, Intel Xeon)."]}